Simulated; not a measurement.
{"formula": "CuMn4GaSe8", "space_group": "F-43m", "property": "orbital make-up of the electronic states", "method": {"name": "r²SCAN, with Löwdin's projections of the states", "program": "our DFT code", "known_error": "In our tests on 61 crystals, our DFT code and VASP agreed within 0.05 eV on a centre and 1 point on a share nine times in ten, but another choice of orbitals often changes a share by 10 to 60% of itself, and typically moves a centre by 0.1 eV, or by 0.3 for an early metal's d and 0.7 for a metal's p."}, "notes": ["Our DFT code projects the states on free atoms' orbitals, made orthogonal by Löwdin's method, and our own script averages over energy, so counts and shares are approximate.", "A shell's centre is the mean energy of the middle 80% of its filled states, over all its element's atoms, and its marks are the means around their 10% and 90% points. Its count includes its share of the bonds, so a formally empty shell has one too.", "Energies are from the Fermi level, and states are counted down to −12 eV, or −17 for Ga 4s, Ga 4p and Se 4p. A shell may have gaps between its marks, so its centre is a mean and needn't be a level. Weight in a distant band can pull a mark far out, and the centre too.", "Densities of states are of both spins, and are converged to about 5%, except beside narrow peaks and in dips. Those at the Fermi level are averaged over about 0.1 eV, so beside a steep edge they take in its tail.", "The rest of the states lies in shells that aren't named, such as most elements' outer s, or in no orbital, as between the atoms. Most metals' empty p shells aren't projected on, so their neighbours' counts and shares take in part of that weight.", "These states are calculated without spin–orbit coupling, which would split Se 4p.", "The remaining notes are on the crystal's structure and ground state.", "Without a U, r²SCAN can turn an insulating sulfide or selenide with moments into a metal, as r²SCAN did GaV₄S₈ in our tests, though most such metals had no gap in HSE06 either.", "r²SCAN can give a metal moments that are too large, or that the real one lacks, and can choose the wrong order."], "caution": "The crystal's structure or ground state is in some doubt; see the notes after the results.", "structure": {"cell": {"a": 10.613}, "sites": [["Cu", "4a", 0, 0, 0], ["Mn", "16e", 0.6293, 0.6293, 0.6293], ["Ga", "4c", 0.25, 0.25, 0.25], ["Se", "16e", 0.3826, 0.3826, 0.3826], ["Se", "16e", 0.8701, 0.8701, 0.8701]], "relaxed_in": "r²SCAN", "starting_structure": "a calculated one, made by putting other elements into a structure from the Materials Project or the Crystallography Open Database and relaxing it with the learned potential PET-OMat"}, "values": {"filled_shells": {"Cu 3d": {"electrons_per_atom": 9.6, "centre_eV": -2.52, "lower_mark_eV": -4.0, "upper_mark_eV": -1.3}, "Mn 3d": {"electrons_per_atom": 5.3, "centre_eV": -3.56, "lower_mark_eV": -4.8, "upper_mark_eV": -1.7}, "Ga 4s": {"electrons_per_atom": 1.1, "centre_eV": -8.05, "lower_mark_eV": -14.1, "upper_mark_eV": -4.1}, "Ga 4p": {"electrons_per_atom": 1.7, "centre_eV": null, "lower_mark_eV": null, "upper_mark_eV": -2.0}, "Se 4p": {"electrons_per_atom": 4.7, "centre_eV": -3.35, "lower_mark_eV": -5.5, "upper_mark_eV": -1.1}}, "states_at_the_fermi_level_per_eV_per_atom": 0.37, "mean_states_per_eV_per_atom_in_ranges_from_the_fermi_level": {"−1.5 to 0 eV": 0.41, "−0.3 to 0 eV": 0.3, "0 to 0.3 eV": 0.44, "0 to 1.5 eV": 0.32}, "shares_at_the_fermi_level_percent": {"Se 4p": 65, "Mn 3d": 23, "Cu 3d": 5, "Ga 4p": 1, "Ga 4s": 1, "the rest": 4}, "states_at_the_fermi_level_per_eV_per_atom_of_its_element": {"Cu 3d": 0.28, "Mn 3d": 0.31, "Ga 4s": 0.033, "Ga 4p": 0.04, "Se 4p": 0.43}}, "ground_state": {"method": "r²SCAN", "program": "our DFT code", "energy_above_hull_meV_per_atom": 20, "magnetic_order": "ferromagnetic"}, "notes_on_the_results": {"notes": ["Part of Ga 4p lies far down, among the s bands, which pull its lower mark down to −13.7 eV, and can pull its centre too, which comes out at −6.67 eV, so neither is given as a value.", "Within 1.5 eV of the Fermi level the density of states, per eV and atom and averaged over about 0.1 eV, is highest (0.63) at the lower end of that range. Within 1.5 eV of the Fermi level it is lowest (0.11) at +0.95 eV.", "The remaining notes are on the crystal's structure and ground state.", "The Mn ions lie on a symmetry axis and, by a rough count from the net moment, may have their d level partly filled, and no run started from a Jahn–Teller distortion that alternates from ion to ion. So r²SCAN could have missed a gap that needs such a distortion, or an order of the orbitals or charges."]}, "run_times": {"this_property": ["Our DFT code, r²SCAN single point with density of states (14 atoms, 6×6×6 k-mesh, 11×11×11 k-mesh for the density of states, spin-polarised): 70 s on 16 vCPUs (AMD EPYC)."]}}